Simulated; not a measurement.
{"fragment": "Al(CH3)2Cl", "formula": "AlC2H6Cl", "covered_by": "Cl*, 14 in the cell, or 10.0 a nm²", "face": "Al₃Ti(110)", "about": "Part of a network of reactions for the thermal atomic layer deposition of Al3Ti on itself. The slab was cut from the crystal at rev-vdW-DF2's lattice (a = 3.833, c = 8.610 Å), and is 8.1 Å thick, with its lowest 57% of atoms held and Al outermost. In rev-vdW-DF2 it had the lowest surface energy of 23 endings of 9 low-index faces that aren't polar, each in its smallest cell, at chemical potentials midway between those of the film's equilibria with its two neighbouring solids. In rev-vdW-DF2's tests of this slab with Cl, CO and an adatom, a finer k-mesh than the energies' moved an energy of adsorption by up to 0.03 eV (1.9%), a wider cell (where the site was the same) by 0.007 eV (0.5%), and more held layers by 0.07 eV (4.5%), where the percentages are of those energies' mean size.", "method": "Plane-wave PAW DFT in our DFT code. rev-vdW-DF2 made the structures and vibrations, from starts that learned potentials proposed, and r²SCAN+rVV10, optB88-vdW and RPBE are single points on those structures. optB88-vdW is close kin to rev-vdW-DF2, so their agreement shows little. RPBE has no dispersion, so it binds large fragments too weakly, to the slab and to each other. A star marks what is adsorbed. Energies are electronic, with no zero-point energy unless they say so. PET-MAD ran with D3 dispersion. The slab is Al66Ti18, with its lowest 48 atoms held, in a cell of 1.40 nm² by 30 Å, with a dipole correction. Its k-mesh is 2×2 shifted for structures and 3×3 shifted for energies, which are extrapolated from a Gaussian smearing of 0.2 eV. Each energy had a search for lower electronic states. rev-vdW-DF2's also tested for a magnet, and the other methods have spin only where it found one. In a bond or a structure the slab's atoms are marked (s) and the layer's (l), and z is from the slab's highest atom under the layer alone. Atoms count as bonded within 1.22 times the sum of their covalent radii plus 0.1 Å, and hollows of different stacking aren't told apart. Wavenumbers are with the slab held still, so by the reduced mass the stretch of a bond to one of its atoms is too low, by up to about half where that atom is much the lighter. The layer is held still too, so the stretch of a heavy atom's bond to one of its light atoms can be several times too low. The layer's copies are spectators, and whatever the equation names is added to them. Every structure has that same count, which stay whole on the slab but are arranged anew, and its energy is taken against the layer alone, as its own search arranged it, which needn't be the lowest way. What is added can squeeze the spectators into the rest of a small cell, which can cost more than on a wide face at this coverage. Only a metal atom that is added, bare or in a complex, may bond to spectators, and not if one of its ligands is their like. Any other bond to one counts as another species, and so as another step. Whether such a layer would form, or last at a process's temperature, isn't tested here.", "the_layer_alone_in_rev-vdW-DF2": {"copies_by_their_bonds": {"Cl to 2 Al": 10, "Cl to 2 Al and 1 Ti": 4}, "it_rebuilds_the_face": "It moves atoms of the slab by up to about 1.5 Å."}, "known_errors": ["Against 9 binding energies of H, O and small molecules on Ru, Rh and Ir, derived from measurements, the mean absolute error was 0.33 eV (29% of the mean size) in rev-vdW-DF2, 0.49 (43%) in r²SCAN+rVV10, 0.33 (29%) in optB88-vdW and 0.29 (25%) in RPBE. In rev-vdW-DF2, all of them were too strong. RPBE's error is mostly that of NH₃ and two alkanes, which it binds too weakly or not at all. In rev-vdW-DF2, 7 differences between them of over 0.2 eV (0.61 on average) were 25% off, and 100% had the right sign. So rev-vdW-DF2 missed our pass mark (0.2 eV and 25%, with differences under 50% off and 85% right in sign). Trends between faces are barely tested. No measured case had a halogen, a precursor or a large ligand, or was on Mo or a compound.", "In all 26 whole reactions that were checked against tabulated enthalpies (of metal halides, carbonyls and RuO₄), all four methods put the way from the gaseous precursor to the film too far uphill, by a mean 1.6 to 1.9 eV a molecule (47% to 57% of the mean size). Their spread doesn't show this error, and how it's shared among the steps is unknown.", "That check is of clean faces. Among spectators only two values were checked, water's binding among O on Ru and CO's barrier to burning among O on Rh (with 0.44 of a layer, against the measured 0.5), and the mean absolute error was 0.18 eV (20% of the mean size) in rev-vdW-DF2, 0.33 (37%) in r²SCAN+rVV10, 0.18 (21%) in optB88-vdW and 0.27 (30%) in RPBE. These are too few for a pass.", "A lower arrangement may exist. A fragment that is no step's reactant has seldom had such a start.", "Of 161 random states and tops on covered faces, a search twice as long from another seed found one lower by over 0.1 eV for 29 (18%), by 1.12 eV at most, and only a higher one for 25. It found one for 1 of the 2 that had none.", "In 14 random cases with no spin in the narrower cells, VASP's r²SCAN+rVV10 gave the saddles' heights over their two ends within 0.008 eV of this program's on average (1.0% of their mean size), and 0.04 eV at worst."], "search": "The learned potential PET-MAD relaxed 112 starts, and then 64 changes to the lowest. The starts brought the free molecule down onto the layer or into a hole in it, or took its poses from the clean face, so a lower form may lie behind a barrier. Some were set aside, as it bonded to a spectator (62 starts); one of the slab's atoms left its site (38 starts). Another learned potential relaxed the lowest again. DFT relaxed 5 of the proposed structures.", "reaction": "Al(CH3)2Cl(g) → Al(CH3)2Cl*", "its_energy_eV": {"clean": {"rev-vdW-DF2": -1.05, "r²SCAN+rVV10": -1.09, "optB88-vdW": -1.03, "RPBE": -0.18}}, "in_rev-vdW-DF2": {"bonded": "Al to 2 Al and 1 Ti; C to 1 Al; Cl to 1 Al", "bonded_on_the_clean_face": "Al to 4 Al and 1 Ti; Cl to 2 Al", "bonds_to_the_slab_Å": {"Al1–Al(s)": [2.71, 2.97], "Al1–Ti(s)": [2.97], "C2–Al(s)": [2.18], "Cl10–Al(s)": [2.43]}, "own_bonds_Å": {"Al1–C2": 2.27, "Al1–C6": 1.99, "Al1–Cl10": 2.41}, "bader_charge_e": -0.8, "bader_charges_e": {"Al1": 1.45, "C2": -0.85, "C6": -0.67, "Cl10": -0.83}, "work_function_eV": {"the_layer_alone": 5.03, "with_it": 5.01}, "wavenumbers_cm-1": "103 115 149 164 171 188 227 251 253 268 295 370 380 532 590 691 699 714 1186 1194 1389 1394 1405 1412 2911 2948 2961 3022 3037 3062", "to_the_nearest_spectators_Å": ["H7–Cl(l) 2.73", "H4–Cl(l) 2.99", "C2–Cl(l) 3.02"], "structure_Å": "Al1 0.00 0.00 0.95; C2 -1.66 -1.38 1.64; H3 -0.92 -1.63 2.42; H4 -2.30 -2.29 1.64; H5 -2.30 -0.56 1.99; C6 -0.01 1.01 2.67; H7 0.11 2.09 2.58; H8 0.84 0.63 3.27; H9 -0.93 0.82 3.23; Cl10 1.83 -1.41 1.62; Ti(s) 0.06 0.18 -2.01; Al(s) -1.35 -1.88 -0.45; Al(s) 1.41 -2.04 -0.69; Cl(l) -0.09 4.62 1.56; Cl(l) -5.26 -2.57 1.31; Cl(l) -3.78 -0.27 -0.22"}, "doubts": ["Some of these results are doubtful; see the notes after them."], "notes_on_the_results": {"doubts": ["Al(CH3)2Cl*, with the layer, moves an atom of the slab by about 1.86 Å, so it doesn't simply lie on the face as that was cut.", "In rev-vdW-DF2 4 of 5 starts of Al(CH3)2Cl* didn't stay as they were. The lowest of those moved an atom of the surface by 2.3 Å, 2.91 eV below the given state, which may be short-lived.", "In rev-vdW-DF2 3 of 4 starts of Al(CH3)2Cl* on the clean face didn't stay as they were. The lowest of those became Al(CH3)Cl* + CH3*, 0.35 eV below the given state, which may be short-lived."]}, "run_times": ["a search for a fragment's layers with the learned potential PET-MAD (108 atoms): 3,457 s on 16 vCPUs (AMD EPYC).", "anneals by molecular dynamics, and relaxations with a learned potential, and not DFT (98 atoms): 117 s on one shared H100.", "relaxations with a learned potential, and not DFT, 2 runs (98 to 108 atoms): 2 s each on one shared H100.", "rev-vdW-DF2 relaxation of a slab in our DFT code, 8 runs (98 to 108 atoms): 88 to 754 s each on 16 vCPUs (AMD EPYC, Intel Xeon).", "rev-vdW-DF2 single point on a slab in our DFT code, with a search for lower electronic states, 6 runs (98 to 108 atoms): 26 to 569 s each on 16 vCPUs (AMD EPYC, Intel Xeon).", "a search for a fragment's poses with the learned potential PET-MAD (94 atoms): 1,115 s on 16 vCPUs (Intel Xeon).", "a search for a fragment's poses among spectators with the learned potential PET-MAD (108 atoms): 1,218 s on 16 vCPUs (AMD EPYC).", "r²SCAN+rVV10 single point on a slab in our DFT code, with a search for lower electronic states, 3 runs (98 to 108 atoms): 203 to 276 s each on 16 vCPUs (AMD EPYC, Intel Xeon).", "optB88-vdW single point on a slab in our DFT code, with a search for lower electronic states, 3 runs (98 to 108 atoms): 55 to 107 s each on 16 vCPUs (AMD EPYC, Intel Xeon).", "RPBE single point on a slab in our DFT code, with a search for lower electronic states, 3 runs (98 to 108 atoms): 38 to 86 s each on 16 vCPUs (AMD EPYC, Intel Xeon).", "rev-vdW-DF2 force constants of an adsorbate by finite differences in our DFT code, 2 runs (108 atoms): 776 to 954 s each on 16 vCPUs (Intel Xeon)."]}